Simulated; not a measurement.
{"formula": "SrBeAsF", "space_group": "P4/nmm", "property": "band gap", "method": {"name": "HSE06, without phonons or spin–orbit coupling, but for the values that name the coupling", "program": "dft", "known_error": "In our tests on 150 semiconductors to which it gave 1 to 4 eV, HSE06 missed the measured gap by 0.3 eV on average, and was up to about 1 eV too narrow in ionic ones."}, "notes": ["The change that spin–orbit coupling makes to the gap is from HSE06 made self-consistent with it.", "In our tests on 16 gaps under 4 eV, HSE06 with the coupling was 0.2 eV narrower than measured on average, and it can be 1 eV narrower in an ionic crystal."], "structure": {"origin_choice": 2, "cell": {"a": 3.919, "c": 9.031}, "sites": [["Sr", "2c", 0.25, 0.25, 0.3371], ["Be", "2a", 0.75, 0.25, 0], ["As", "2c", 0.25, 0.25, 0.8551], ["F", "2b", 0.75, 0.25, 0.5]], "relaxed_in": "r²SCAN", "starting_structure": "a calculated one, made by putting other elements into a structure from the Materials Project or the Crystallography Open Database and relaxing it with the learned potential PET-OMat"}, "values": {"band_gap_eV": 1.8, "gap_type": "direct", "valence_top_at": "Γ", "conduction_bottom_at": "Γ", "least_direct_gap_eV": 1.8, "band_gap_with_spin_orbit_eV": 1.69, "least_direct_gap_with_spin_orbit_eV": 1.69}, "ground_state": {"method": "r²SCAN", "program": "dft", "energy_above_hull_meV_per_atom": 0, "band_gap_eV": 1.57, "magnetic_order": "none"}, "run_times": {"this_property": ["HSE06 single point (8 atoms, 64 k-points): 13 s on 16 vCPUs (Intel Xeon).", "r²SCAN+SOC single point with band energies (8 atoms, 75 k-points, with a search for the band edges over many further k-points): 3 s on 16 vCPUs (AMD EPYC).", "HSE06+SOC single point (8 atoms, 64 k-points): 61 s on 16 vCPUs (Intel Xeon).", "Together these used 21 vCPU-minutes."]}}